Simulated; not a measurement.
{"formula": "Rb2NaTiCl6", "space_group": "C2/m", "property": "refractive index and optical absorption", "method": {"name": "r²SCAN+U+rVV10 by independent particles, moved to HSE06's gap, without excitons, local fields, phonons or spin–orbit coupling", "program": "dft", "known_error": "We have no test on magnets, and in our tests on 54 other crystals with direct gaps over 1.2 eV, it missed the refractive index measured below the gap by 3% on average."}, "notes": ["In a magnet one shift for all transitions is crude, and those within an ion's own shell, which colour many such crystals, are missing.", "The onsets share the error of HSE06's gap. In our tests on 44 magnetic insulators of 3d metals, HSE06 missed the measured gap, mostly an edge of absorption, by 0.7 eV on average, and was usually too wide.", "The remaining notes are on the crystal's structure and ground state.", "In our tests on five chlorides and bromides, the gap in r²SCAN with a U was up to 1.5 eV too narrow.", "r²SCAN+U+rVV10 can choose the wrong magnetic order, or give one to a crystal that really has none.", "A U can give moments to a compound with one d electron that really has none, as it does the metal SrVO₃, and VO₂, whose ions really pair.", "With a U, an order of the d orbitals can distort a crystal far more than it really does."], "caution": "Some of these results are doubtful; see the notes after them.", "structure": {"cell": {"a": 12.219, "b": 7.015, "c": 6.402, "beta": 90.69}, "sites": [["Rb", "4i", 0.3323, 0, 0.7146], ["Na", "2a", 0, 0, 0], ["Ti", "2c", 0, 0, 0.5], ["Cl", "4i", 0.1642, 0, 0.282], ["Cl", "8j", 0.0816, 0.2468, 0.7191]], "relaxed_in": "r²SCAN+U+rVV10 (U = 1.4 eV on Ti)", "starting_structure": "a calculated one, made by putting other elements into a structure from the Materials Project or the Crystallography Open Database and relaxing it with the learned potential PET-OMat"}, "values": {"refractive_index_at_long_wavelengths": 1.69, "electronic_permittivity": 2.86, "refractive_index_at_589_nm": 1.72, "refractive_index_at_589_nm_by_polarisation": {"at 28° from a": 1.71, "along b": 1.72, "at 29° from c": 1.73}, "birefringence_at_long_wavelengths": 0.014, "birefringence_at_589_nm": 0.017, "abbe_number": 31, "onset_of_direct_absorption_at_1_per_μm_eV": 3.53, "onset_above_band_gap_eV": 0.73, "onset_of_direct_absorption_at_10_per_μm_eV": 4.77, "direct_absorption_at_589_nm_per_μm": 0, "efficiency_of_an_ideal_solar_cell_0.5_μm_thick_by_direct_absorption_percent": 0.4}, "ground_state": {"method": "r²SCAN+U+rVV10", "program": "dft", "energy_above_hull_meV_per_atom": 7, "magnetic_order": "antiferromagnetic", "kind_of_order_is_decided_in_this_method": false}, "notes_on_the_results": {"notes": ["Every transition is moved up by 0.98 eV, which makes the least direct gap 2.84 eV, as in HSE06. The band gap in HSE06 is 2.80 eV, and without phonons nothing is absorbed between the two.", "The transition across r²SCAN+U+rVV10's least direct gap is forbidden or nearly so: its Kane energy 2|p|²/m is under 0.01 eV. No transition at that point up to 3.0 eV higher has a mean Kane energy of 1 eV.", "Direct absorption that is under 1 per μm, but can still matter in a thick piece, begins at the least direct gap of 2.84 eV.", "Some polarisation reaches 1 per μm at 3.51 eV, but from 3.60 to 4.58 eV none does, and only at 4.67 eV do they all. The first polarisation lies at 12° from a and the last at 17° from a, 28° apart. In between, the strongest absorption falls back to 0.00 per μm, at 3.78 eV.", "Up to 10 eV, the mean ε₂, smoothed by 0.1 eV, has peaks of 1.6 at 5.4 eV, 1.4 at 6.2 eV, 2.4 at 6.9 eV and 1.9 at 8.4 eV.", "Sunlight (AM1.5G) offers 3.1 mA/cm² above the band gap of 2.80 eV, of which a film 500 nm thick on a mirror, with no reflection at its front, absorbs 0.2. With only the radiative loss of a perfect absorber with that gap, a film's efficiency would be 0.4%.", "A weaker band lies below the main absorption, and the onset at 1 per μm may be either's.", "The remaining notes are on the crystal's structure and ground state.", "The crystal's relaxation began in space group P-3m1 with 10 atoms in the primitive cell, and didn't keep that symmetry.", "The magnetic order is undecided, since the lowest states are too close to rank with confidence.", "The gap depends on the order: in r²SCAN+U+rVV10 and on the same k-points, another state, with a net moment of 1.0 μB per formula unit, has a gap that is 0.18 eV narrower."]}, "run_times": {"this_property": ["HSE06 single point with band energies (20 atoms, 18 k-points, bands at 4 k-points, spin-polarised): 2.5 min on 16 vCPUs (Intel Xeon).", "r²SCAN+U+rVV10 single point with independent-particle optics (20 atoms, 81 k-points, 189 bands, k·p interpolation between the k-points, spin-polarised): 3.4 min on 16 vCPUs (Intel Xeon).", "r²SCAN+U+rVV10 single point with independent-particle optics (20 atoms, 81 k-points, 1 k-point for the optics, 47 empty bands, spin-polarised): 71 s on 16 vCPUs (Intel Xeon).", "Together these used 1.9 vCPU-hours."]}}